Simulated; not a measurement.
{"formula": "Li3CuCl6", "space_group": "Cmc2_1", "property": "electric field gradients and quadrupole couplings", "method": {"name": "r²SCAN", "program": "dft", "known_error": "In our tests on 74 crystals, 83 quadrupole couplings of various elements lay typically 10% from the measured ones, and within 25% four times in five, though small ones can be far off."}, "notes": ["The gradients are for atoms at rest. Vzz is the tensor's principal value of largest size. A coupling is the size of eQVzz/h, for the isotope's tabulated quadrupole moment Q (Stone, IAEA, INDC(NDS)-0833, 2021). A site's number counts its element's sites in the structure's order."], "caution": "The crystal's structure or ground state is in some doubt; see the notes after the results.", "structure": {"cell": {"a": 10.168, "b": 13.722, "c": 6.746}, "sites": [["Li", "4a", 0, 0.0118, 0], ["Li", "8b", 0.2464, 0.1094, 0.4442], ["Cu", "4a", 0, 0.2805, 0.6471], ["Cl", "4a", 0, 0.1829, 0.3942], ["Cl", "4a", 0, 0.3711, 0.913], ["Cl", "8b", 0.1717, 0.0261, 0.7439], ["Cl", "8b", 0.2116, 0.2842, 0.6386]], "relaxed_in": "r²SCAN", "starting_structure": "a calculated one from the Alexandria database"}, "values": {"sites": {"Li1": {"Vzz_1e21_V_per_m2": 0.22, "asymmetry": 0.02, "isotope": "7Li", "quadrupole_coupling_size_MHz": 0.214, "highest_NQR_line_MHz": 0.107}, "Li2": {"Vzz_1e21_V_per_m2": 0.095, "asymmetry": 0.3, "isotope": "7Li", "quadrupole_coupling_size_MHz": 0.092, "highest_NQR_line_MHz": 0.047}, "Cu": {"Vzz_1e21_V_per_m2": -13.1, "asymmetry": 0.1, "Vzz_axis": "at 88° to its shortest bond (to Cl)", "isotope": "63Cu", "quadrupole_coupling_size_MHz": 69.7, "highest_NQR_line_MHz": 34.9}, "Cl1": {"Vzz_1e21_V_per_m2": 25.6, "asymmetry": 0.07, "isotope": "35Cl", "quadrupole_coupling_size_MHz": 50.5, "highest_NQR_line_MHz": 25.3}, "Cl2": {"Vzz_1e21_V_per_m2": 24.0, "asymmetry": 0.11, "isotope": "35Cl", "quadrupole_coupling_size_MHz": 47.3, "highest_NQR_line_MHz": 23.7}, "Cl3": {"Vzz_1e21_V_per_m2": 3.29, "asymmetry": 0.76, "isotope": "35Cl", "quadrupole_coupling_size_MHz": 6.51, "highest_NQR_line_MHz": 3.55}, "Cl4": {"Vzz_1e21_V_per_m2": 26.9, "asymmetry": 0.11, "isotope": "35Cl", "quadrupole_coupling_size_MHz": 53.1, "highest_NQR_line_MHz": 26.6}}}, "ground_state": {"method": "r²SCAN", "program": "dft", "energy_above_hull_meV_per_atom": 96, "magnetic_order": "none"}, "notes_on_the_results": {"notes": ["Among the atoms of Cu, Vzz lies along 2 different directions.", "By Löwdin's projections, Cu's d orbitals hold 9.36 electrons, and dxy + dx²−y² − (dxz + dyz)/2 − dz² is −0.57, with z along the axis of Vzz. These counts move charge from anions to cations, so they compare only between sites with like neighbours, and to about 0.03 electron. A positive imbalance makes Vzz more positive, but uneven p orbitals, which aren't counted, often outweigh it.", "The remaining notes are on the crystal's structure and ground state.", "In r²SCAN, a gap as narrow as this crystal's is often half the real one, or less."]}, "run_times": {"this_property": ["r²SCAN single point with electric field gradients (20 atoms, 90 k-points): 19 s on 4 vCPUs (AMD EPYC).", "r²SCAN single point (20 atoms, 90 k-points): 27 s on 4 vCPUs (AMD EPYC).", "Together these used 3.1 vCPU-minutes."]}}